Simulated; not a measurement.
{"formula": "Mg2Co2Si", "space_group": "P4/mbm", "property": "orbital make-up of the electronic states", "method": {"name": "r²SCAN, with Löwdin's projections of the states", "program": "our DFT code", "known_error": "In our tests on 61 crystals, our DFT code and VASP agreed within 0.05 eV on a centre and 1 point on a share nine times in ten, but another choice of orbitals often changes a share by 10 to 60% of itself, and typically moves a centre by 0.1 eV, or by 0.3 for an early metal's d and 0.7 for a metal's p."}, "notes": ["Our DFT code projects the states on free atoms' orbitals, made orthogonal by Löwdin's method, and our own script averages over energy, so counts and shares are approximate.", "A shell's centre is the mean energy of the middle 80% of its filled states, over all its element's atoms, and its marks are the means around their 10% and 90% points. Its count includes its share of the bonds, so a formally empty shell has one too.", "Energies are from the Fermi level, and states are counted down to −12 eV, or −17 for Si 3p. A shell may have gaps between its marks, so its centre is a mean and needn't be a level. Weight in a distant band can pull a mark far out, and the centre too.", "Densities of states are of both spins, and are converged to about 5%, except beside narrow peaks and in dips. Those at the Fermi level are averaged over about 0.1 eV, so beside a steep edge they take in its tail.", "The rest of the states lies in shells that aren't named, such as most elements' outer s, or in no orbital, as between the atoms. Most metals' empty p shells aren't projected on, so their neighbours' counts and shares take in part of that weight.", "The remaining notes are on the crystal's structure and ground state.", "r²SCAN puts the magnetic metals Cr, Fe and Co too low in energy beside many of their compounds, so one that has been made can seem unstable, most of all where that element is among its competing phases.", "r²SCAN can give a metal moments that are too large, or that the real one lacks, and can choose the wrong order."], "values": {"filled_shells": {"Co 3d": {"electrons_per_atom": 8.1, "centre_eV": -2.36, "lower_mark_eV": -3.9, "upper_mark_eV": -1.2}, "Si 3p": {"electrons_per_atom": 3.5, "centre_eV": -4.21, "lower_mark_eV": -6.2, "upper_mark_eV": -1.9}}, "states_at_the_fermi_level_per_eV_per_atom": 0.73, "mean_states_per_eV_per_atom_in_ranges_from_the_fermi_level": {"−1.5 to 0 eV": 0.63, "−0.3 to 0 eV": 0.58, "0 to 0.3 eV": 0.83, "0 to 1.5 eV": 0.54}, "shares_at_the_fermi_level_percent": {"Co 3d": 71, "Si 3p": 9, "the rest": 20}, "states_at_the_fermi_level_per_eV_per_atom_of_its_element": {"Co 3d": 1.29, "Si 3p": 0.31}}, "structure": {"cell": {"a": 5.79, "c": 4.258}, "sites": [["Mg", "4g", 0.1708, 0.6708, 0], ["Co", "4h", 0.3624, 0.8624, 0.5], ["Si", "2b", 0, 0, 0.5]], "relaxed_in": "r²SCAN", "starting_structure": "a calculated one from the Alexandria database"}, "ground_state": {"method": "r²SCAN", "program": "our DFT code", "energy_above_hull_meV_per_atom": 101, "magnetic_order": "antiferromagnetic"}, "notes_on_the_results": {"notes": ["Within 1.5 eV of the Fermi level the density of states, per eV and atom and averaged over about 0.1 eV, is highest (2.27) at −1.45 eV. It stays above half of that from −1.98 to −1.23 eV, which reaches beyond those 1.5 eV. Within 1.5 eV of the Fermi level it is lowest (0.012) at −0.70 eV."]}, "run_times": {"this_property": ["Our DFT code, r²SCAN single point with density of states (20 atoms, 144 k-points, 1,152-point k-mesh for the density of states, spin-polarised): 43 s on 16 vCPUs (AMD EPYC)."]}}